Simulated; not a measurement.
{"formula": "Ca2HfMoO6", "space_group": "P2_1/c", "property": "electric field gradients and quadrupole couplings", "method": {"name": "r²SCAN+U (U = 2.7 eV on Mo)", "program": "dft", "known_error": "In our tests on 74 crystals, none a known magnet or with a U, 83 quadrupole couplings lay typically 10% from the measured ones, but small ones can be far off, and in four salts with nearly degenerate d orbitals Fe's Mössbauer splittings were mostly 1.6 to 3 times too large."}, "notes": ["The gradients are for atoms at rest. Vzz is the tensor's principal value of largest size. A coupling is the size of eQVzz/h, for the isotope's tabulated quadrupole moment Q (Stone, IAEA, INDC(NDS)-0833, 2021). A site's number counts its element's sites in the structure's order.", "Spin–orbit coupling is left out, which can move the gradients at and beside Hf. In our tests it moved some heavy elements' by next to nothing, and Bi's in Bi₂Se₃ by over half.", "The gradients are those of the magnetic state, whose order, uneven filling of the orbitals or slight distortion can give a site a gradient or an asymmetry that the structure's symmetry forbids. Where it makes a site's atoms differ, the largest is given. An NQR line leaves out the hyperfine field of that order, which would split it.", "The remaining notes are on the crystal's structure and ground state.", "The gap in r²SCAN+U may be too narrow, but a U on Mo or W can also open a gap in a crystal that is really a metal.", "r²SCAN+U can choose the wrong magnetic order, or give one to a crystal that really has none."], "caution": "Some of these results are doubtful; see the notes after them.", "values": {"sites": {"Ca": {"Vzz_1e21_V_per_m2": -2.22, "asymmetry": 0.26, "isotope": "43Ca", "quadrupole_coupling_size_MHz": 2.19, "highest_NQR_line_MHz": 0.466}, "Hf": {"Vzz_1e21_V_per_m2": -12.8, "asymmetry": 0.53, "isotope": "177Hf", "quadrupole_coupling_size_MHz": 1041, "highest_NQR_line_MHz": 216}, "Mo": {"Vzz_1e21_V_per_m2": -12.8, "asymmetry": 0.2, "isotope": "95Mo", "quadrupole_coupling_size_MHz": 6.82, "highest_NQR_line_MHz": 2.03}, "O1": {"Vzz_1e21_V_per_m2": 2.46, "asymmetry": 0.83, "Vzz_axis": "towards a neighbouring Mo", "isotope": "17O", "quadrupole_coupling_size_MHz": 1.52, "highest_NQR_line_MHz": 0.414}, "O2": {"Vzz_1e21_V_per_m2": 3.01, "asymmetry": 0.76, "Vzz_axis": "towards a neighbouring Mo", "isotope": "17O", "quadrupole_coupling_size_MHz": 1.86, "highest_NQR_line_MHz": 0.513}, "O3": {"Vzz_1e21_V_per_m2": -2.63, "asymmetry": 0.98, "isotope": "17O", "quadrupole_coupling_size_MHz": 1.63, "highest_NQR_line_MHz": 0.432}}}, "structure": {"cell": {"a": 5.532, "b": 5.695, "c": 9.623, "beta": 125.35}, "sites": [["Ca", "4e", 0.2651, 0.0512, 0.7493], ["Hf", "2a", 0, 0, 0], ["Mo", "2d", 0.5, 0, 0.5], ["O", "4e", 0.1538, 0.0337, 0.2541], ["O", "4e", 0.2551, 0.7063, 0.0563], ["O", "4e", 0.3553, 0.2087, 0.0521]], "relaxed_in": "r²SCAN+U (U = 2.7 eV on Mo)", "starting_structure": "a calculated one from the Alexandria database"}, "ground_state": {"method": "r²SCAN+U", "program": "dft", "energy_above_hull_meV_per_atom": 10, "magnetic_order": "antiferromagnetic"}, "notes_on_the_results": {"notes": ["By Löwdin's projections, O1's p orbital along the axis of Vzz holds 1.62 electrons, and the two across it 1.70 each on average; O2's p orbital along the axis of Vzz holds 1.62 electrons, and the two across it 1.71 each on average; O3's p orbital along the axis of Vzz holds 1.72 electrons, and the two across it 1.65 each on average. These counts move charge from anions to cations, so they compare only between sites with like neighbours, and to about 0.03 electron. In our tests an imbalance of under 0.2 electron followed the gradient poorly.", "Where the asymmetry is near 1, Vzz's sign and axis say little.", "The remaining notes are on the crystal's structure and ground state.", "The electrons with a U may settle in several states, and this is the lowest that a search found in this cell."]}, "run_times": {"this_property": ["r²SCAN+U single point with electric field gradients (40 atoms, 96 k-points, spin-polarised): 94 s on 16 vCPUs (AMD EPYC).", "r²SCAN+U single point (40 atoms, 96 k-points, spin-polarised): 2.7 min on 16 vCPUs (AMD EPYC).", "Together these used 69 vCPU-minutes."]}}